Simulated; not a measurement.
{"formula": "Rh2AgSi", "space_group": "P4/mmm", "property": "orbital make-up of the electronic states", "method": {"name": "r²SCAN, with Löwdin's projections of the states", "program": "our DFT code", "known_error": "In our tests on 61 crystals, our DFT code and VASP agreed within 0.05 eV on a centre and 1 point on a share nine times in ten, but another choice of orbitals often changes a share by 10 to 60% of itself, and typically moves a centre by 0.1 eV, or by 0.3 for an early metal's d and 0.7 for a metal's p."}, "notes": ["Our DFT code projects the states on free atoms' orbitals, made orthogonal by Löwdin's method, and our own script averages over energy, so counts and shares are approximate.", "A shell's centre is the mean energy of the middle 80% of its filled states, over all its element's atoms, and its marks are the means around their 10% and 90% points. Its count includes its share of the bonds, so a formally empty shell has one too.", "Energies are from the Fermi level, and states are counted down to −12 eV, or −17 for Si 3p. A shell may have gaps between its marks, so its centre is a mean and needn't be a level. Weight in a distant band can pull a mark far out, and the centre too.", "Densities of states are of both spins, and are converged to about 5%, except beside narrow peaks and in dips. Those at the Fermi level are averaged over about 0.1 eV, so beside a steep edge they take in its tail.", "The rest of the states lies in shells that aren't named, such as most elements' outer s, or in no orbital, as between the atoms. Most metals' empty p shells aren't projected on, so their neighbours' counts and shares take in part of that weight."], "structure": {"cell": {"a": 2.868, "c": 6.839}, "sites": [["Rh", "2g", 0, 0, 0.2983], ["Ag", "1c", 0.5, 0.5, 0], ["Si", "1d", 0.5, 0.5, 0.5]], "relaxed_in": "r²SCAN", "starting_structure": "a calculated one from the Alexandria database"}, "values": {"filled_shells": {"Rh 4d": {"electrons_per_atom": 8.5, "centre_eV": -2.76, "lower_mark_eV": -5.7, "upper_mark_eV": -0.8}, "Ag 4d": {"electrons_per_atom": 9.8, "centre_eV": -4.42, "lower_mark_eV": -5.6, "upper_mark_eV": -2.6}, "Si 3p": {"electrons_per_atom": 2.6, "centre_eV": -5.09, "lower_mark_eV": -8.3, "upper_mark_eV": -1.6}}, "states_at_the_fermi_level_per_eV_per_atom": 0.46, "mean_states_per_eV_per_atom_in_ranges_from_the_fermi_level": {"−1.5 to 0 eV": 0.92, "−0.3 to 0 eV": 0.49, "0 to 0.3 eV": 0.37, "0 to 1.5 eV": 0.33}, "shares_at_the_fermi_level_percent": {"Rh 4d": 72, "Si 3p": 8, "Ag 4d": 5, "the rest": 15}, "states_at_the_fermi_level_per_eV_per_atom_of_its_element": {"Rh 4d": 0.66, "Ag 4d": 0.092, "Si 3p": 0.15}}, "ground_state": {"method": "r²SCAN", "program": "our DFT code", "energy_above_hull_meV_per_atom": 80, "magnetic_order": "none"}, "notes_on_the_results": {"notes": ["Within 1.5 eV of the Fermi level the density of states, per eV and atom and averaged over about 0.1 eV, is highest (1.35) at −1.20 eV. Within 1.5 eV of the Fermi level it is lowest (0.28) at the upper end of that range."]}, "run_times": {"this_property": ["Our DFT code, r²SCAN single point with density of states (4 atoms, 720 k-points, 5,290-point k-mesh for the density of states): 30 s on 4 vCPUs (Intel Xeon)."]}}